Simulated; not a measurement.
{"formula": "Nd2HgO4", "space_group": "C2/m", "property": "refractive index and optical absorption", "method": {"name": "r²SCAN by independent particles, moved to HSE06's gap, without excitons, local fields, phonons or spin–orbit coupling", "program": "our DFT code"}, "notes": ["If p, d or f levels of Hg form a band edge, spin–orbit coupling mixes them, which can brighten a weak or forbidden transition, though not one that parity forbids, and can shrink the spread between polarisations. The 4f electrons of Nd are held in the core, so every transition from or to them is missing, and the real crystal can absorb light below these onsets.", "The onsets share the error of HSE06's gap. In our tests on six semiconductors with 4f electrons in the core, HSE06's gap was narrower than the measured one, mostly an edge of absorption, by 0.35 eV on average and by up to 0.6.", "The remaining notes are on the crystal's structure and ground state.", "Nd is calculated as trivalent, with its 4f electrons held in the core, so their moment and levels are left out. Its PAW file is pslibrary's, regenerated with an added f projector that was set by agreement with VASP.", "The gap in r²SCAN is usually too narrow, but the 4f levels that are left out, above all Pr's and Tb's, can really lie inside a wide gap, and make the real one narrower still.", "The ground state's values with spin–orbit coupling are our DFT code's without it, plus the changes that VASP finds in r²SCAN, since our DFT code can't add it with our PAW files that hold 4f electrons in the core."], "structure": {"cell": {"a": 13.905, "b": 3.819, "c": 10.279, "beta": 121.03}, "sites": [["Nd", "4i", 0.1198, 0, 0.4588], ["Nd", "4i", 0.3406, 0, 0.2007], ["Hg", "4i", 0.3852, 0, 0.8388], ["O", "4i", 0.0805, 0, 0.6541], ["O", "4i", 0.2706, 0, 0.3883], ["O", "4i", 0.2974, 0, 0.9417], ["O", "4i", 0.4632, 0, 0.7231]], "relaxed_in": "r²SCAN", "starting_structure": "a calculated one from the Materials Project"}, "values": {"refractive_index_at_long_wavelengths": 2.05, "electronic_permittivity": 4.22, "refractive_index_at_589_nm": 2.1, "refractive_index_at_589_nm_by_polarisation": {"along b": 2.05, "at 57° from a": 2.06, "at 26° from c": 2.2}, "birefringence_at_long_wavelengths": 0.136, "birefringence_at_589_nm": 0.148, "abbe_number": 29, "onset_of_direct_absorption_at_1_per_μm_eV": 4.1, "onset_above_band_gap_eV": 0.34, "onset_of_direct_absorption_at_10_per_μm_eV": 4.66, "direct_absorption_at_589_nm_per_μm": 0, "efficiency_of_an_ideal_solar_cell_0.5_μm_thick_by_direct_absorption_percent": 0.0}, "ground_state": {"method": "r²SCAN", "program": "our DFT code", "energy_above_hull_meV_per_atom": 0, "magnetic_order_without_4f_moments": "none"}, "notes_on_the_results": {"notes": ["Every transition is moved up by 1.00 eV, which makes the least direct gap 3.85 eV, as in HSE06. The band gap in HSE06 is 3.76 eV, and without phonons nothing is absorbed between the two.", "The transition across r²SCAN's least direct gap, at Γ, is weak: its Kane energy 2|p|²/m is 0.09 eV, as a mean over polarisations. The first transition at that point whose mean Kane energy is 1 eV or more lies 2.27 eV higher.", "Some polarisation reaches 1 per μm at 4.07 eV, and at 4.30 eV all of them do, a spread of 0.23 eV. The first polarisation lies nearly perpendicular to the bc plane and the last at 23° from a, 45° apart.", "Up to 11 eV, the mean ε₂, smoothed, has peaks of 6.7 at 8.2 eV and 5.3 at 10.1 eV."], "on_the_method": {"known_error": "We have no test with 4f electrons held in the core, and in our tests on 54 other crystals with direct gaps over 1.2 eV, it missed the refractive index measured below the gap by 3% on average."}}, "run_times": {"this_property": ["Our DFT code, HSE06 single point with band energies (14 atoms, 54 k-points, bands at 6 k-points): 2.1 min on 16 vCPUs (AMD EPYC).", "Our DFT code, r²SCAN single point with independent-particle optics, 2 runs (14 atoms, 81 k-points): 24 s (1 k-point for the optics, 44 empty bands) and 6.8 min (68 empty bands) on 4 vCPUs (AMD EPYC).", "Together these used 63 vCPU-minutes."]}}